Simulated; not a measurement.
{"property": "cleavage", "host": "IrAl3", "host_structure": "Na3As-type", "plane": "(1 1 -2 0)", "series": ["The cleavage of Na3As-type IrAl3", "The cleavage of Na3As-type crystals on (1 1 -2 0)"], "definition": "The work of separation is the energy to part the crystal at a cut, per unit area, and so is the sum of the two new faces' energies. The rigid one moves the two sides apart with no atom relaxed, and the traction is its slope with the opening. The cut is the one with the lowest relaxed work that was found in the plane's own cell, and the lowest work also counts any wider cell that was searched. Griffith's toughness is the stress intensity at which a sharp mode-I crack on this plane releases the lowest work, by anisotropic elasticity in plane strain. It is given as a range over the directions of the crack's front. It leaves out lattice trapping and plastic flow, so a ductile metal's real toughness is far higher. The z axis is the plane's normal, so a slab's upper face is (1 1 -2 0).", "method": "r²SCAN in VASP 6.6.1 (a patched build), on 64 atoms that are 17.1 Å thick, in a cell of 7.39 × 7.74 Å, with about 12.5 Å of vacuum once they're apart. The learned potential PET-MAD ranked 21 cuts of the plane's own cell, and searched the lowest for other forms, in 184 relaxations from shakes and bursts of heat. No wider cell was searched. r²SCAN then relaxed the starts that are listed, and every value and structure here is DFT's. No atom was added or removed, and a reconstruction of a longer period would be missed. Proposed forms in which a layer peels off were left out, since in a metastable crystal they begin another phase. So were clean faces on which the search's heat or hard shakes had put an atom on another element's site, or sunk one metal below another, which takes diffusion. The slab's middle, with 16 of its atoms, was held as in the crystal. The rest was relaxed on 9 k-points, and the energy is on 32 k-points, with Methfessel–Paxton smearing of 0.2 eV and, where its faces differ, a dipole correction. A relaxation had that only if the slab has a gap and its two vacuum levels differ by over 1 eV. The closed cell has the same points in the plane, and its cut was opened by lengthening its third vector, with fewer points along that as it opens, which can move the curve's tail by up to 3% of the work. All values are from plane waves to 600 eV and the PAW datasets Ir_sv_GW and Al. Stresses were corrected for the basis's Pulay stress. Moments, parallel on each face, were tried on any d elements among the atoms that lose bonds. A magnetic state is given if it's over 4 meV lower, so where moments are just setting in, a traction can be too high by a few per cent of the peak. PBEsol, RPBE and r²SCAN+rVV10 repeated the key energies, and the traction at r²SCAN's peak, as single points on its structures, strained to their own lattices, but for r²SCAN+rVV10, which is on r²SCAN's. The other functionals had the starting moments of r²SCAN's magnetic states, and tried no others. Bader's charges are from critic2. Neighbours are listed out to 3.06 Å, or to 1.22 times the nearest one's distance if that is more, and gaps are those on the k-mesh. There is no spin–orbit coupling, zero-point motion or temperature.", "known_errors": "The main method missed its check against published measurements, most of them taken from abstracts or at second hand: Griffith's toughness was off by 64% (1.3 MPa√m) at the median of 12 measured planes of metallic crystals, and too low in 9, as plastic flow adds to the real one, and the order was right in 60% of the pairs whose measurements differ by over 30%. The plane of lowest toughness was one that is seen to cleave most readily in 36 of 47 crystals. In a sample of planes, a finer k-mesh or a thicker slab moved the work by under 1%, but by 3% where a face reconstructs deeply. Single points in a second code, our DFT code, on the same structures gave most works within 2%, and all within about 4%. With dispersion a slab still attracts its images: twice the vacuum raised such functionals' works by up to 0.013 J/m², which is 3% of a layered crystal's. A harder search of the wider cells was then added wherever a wider form competes, except in metallic elements, but such a plane may have a still lower one. The traction is that of the cut of the lowest rigid work, and on the learned potential another cut's peak is over 10% lower in 4% of planes.", "rigid_work_of_separation_J_per_m2": {"r2SCAN": 3.15, "PBEsol": 3.21, "RPBE": 2.58, "r2SCAN+rVV10": 3.55}, "relaxed_work_of_separation_J_per_m2": {"r2SCAN": 2.66, "PBEsol": 2.77, "RPBE": 2.16, "r2SCAN+rVV10": 3.06}, "agreement_on_the_lowest_work": "The methods span 0.9 J/m², or 34% of their mean size.", "peak_traction_GPa": {"r2SCAN": 25.3, "PBEsol": 24.2, "RPBE": 21.3, "r2SCAN+rVV10": 26.0}, "agreement_on_the_traction": "The methods span 4.7 GPa, or 19% of their mean size.", "opening_at_the_peak_r2SCAN_ang": 0.54, "Griffith_toughness_r2SCAN_MPa_sqrt_m": [0.59, 0.76], "stiffness_along_the_normal_r2SCAN_GPa": 272, "cut": {"bonds_broken_in_the_cell": "4 Ir–Al of 2.46 Å, 4 Al–Al of 2.76 Å, 8 Ir–Al of 2.79 Å, 8 Al–Al of 2.79 Å", "outermost_atoms": "2 Ir + 6 Al on both faces", "gap_between_its_atomic_planes_ang": 2.13, "bonds_broken_per_nm2": 42.0, "rigid_work_per_broken_bond_r2SCAN_eV": 0.47}, "perfect_crystal_r2SCAN": {"space_group": "P6_3/mmc (194)", "conventional_cell_to_which_the_indices_refer": {"a_ang": 4.267, "c_ang": 7.737, "gamma": 120.0}, "atoms": [{"element": "Ir", "neighbours_ang": "3 Al at 2.464, 2 Al at 2.552, 6 Al at 2.793", "bader_charge_e": -5.71}, {"element": "Al", "neighbours_ang": "3 Ir at 2.464, 6 Al at 2.793", "bader_charge_e": 1.96}, {"element": "Al", "neighbours_ang": "1 Ir at 2.552, 1 Al at 2.633, 3 Al at 2.756, 3 Ir at 2.793, 3 Al at 2.793", "bader_charge_e": 1.87}]}, "rigid_opening_r2SCAN": {"columns": ["opening_ang", "energy_J_per_m2", "traction_GPa"], "rows": ["0 | 0.0 | -0.05", "0.15 | 0.116 | 14.3", "0.3 | 0.394 | 21.8", "0.45 | 0.749 | 24.9", "0.54 | 0.975 | 25.3", "0.6 | 1.126 | 25.1", "0.8 | 1.609 | 22.9", "1.05 | 2.114 | 16.8", "1.4 | 2.549 | 8.98", "1.9 | 2.85 | 3.94", "2.6 | 3.025 | 1.52", "3.6 | 3.116 | 0.45", "apart | 3.146 | –"]}, "starts_on_the_coarser_mesh_r2SCAN": [{"start": "the rigid cut", "work_J_per_m2": 2.66, "ended": "as the one given"}, {"start": "the rigid cut", "cut": {"bonds_broken_in_the_cell": "4 Ir–Al of 2.46 Å, 1 Ir–Al of 2.55 Å, 1 Al–Al of 2.63 Å, 5 Al–Al of 2.76 Å, 9 Ir–Al of 2.79 Å, 9 Al–Al of 2.79 Å", "outermost_atoms": "1 Al on the upper face and 2 Ir + 5 Al on the lower", "shape": "it shares one atomic plane's atoms between the sides"}, "work_J_per_m2": 3.1}, {"start": "the rigid cut", "cut": {"bonds_broken_in_the_cell": "5 Ir–Al of 2.46 Å, 4 Al–Al of 2.76 Å, 8 Ir–Al of 2.79 Å, 10 Al–Al of 2.79 Å", "outermost_atoms": "1 Al on the upper face and 2 Ir + 5 Al on the lower", "shape": "it shares one atomic plane's atoms between the sides"}, "work_J_per_m2": 3.15}, {"start": "the potential's lowest", "cut": {"bonds_broken_in_the_cell": "4 Ir–Al of 2.46 Å, 1 Ir–Al of 2.55 Å, 1 Al–Al of 2.63 Å, 5 Al–Al of 2.76 Å, 9 Ir–Al of 2.79 Å, 9 Al–Al of 2.79 Å", "outermost_atoms": "1 Al on the upper face and 2 Ir + 5 Al on the lower", "shape": "it shares one atomic plane's atoms between the sides"}, "work_J_per_m2": 3.02}, {"start": "the potential's lowest", "cut": {"bonds_broken_in_the_cell": "4 Ir–Al of 2.46 Å, 1 Ir–Al of 2.55 Å, 1 Al–Al of 2.63 Å, 5 Al–Al of 2.76 Å, 9 Ir–Al of 2.79 Å, 9 Al–Al of 2.79 Å", "outermost_atoms": "1 Al on the upper face and 2 Ir + 5 Al on the lower", "shape": "it shares one atomic plane's atoms between the sides"}, "work_J_per_m2": 3.03}, {"start": "a shake of the best", "work_J_per_m2": 2.66}], "relaxed_slab_r2SCAN": {"work_function_eV": 4.58, "outermost_atoms_of_either_face": [{"element": "Al", "depth_ang": 0.0, "moved_outwards_ang": 0.15, "moved_sideways_ang": 0.01, "neighbours_ang": "1 Ir at 2.500, 1 Ir at 2.625, 2 Al at 2.831, 2 Al at 2.846", "bader_charge_e": 1.03}, {"element": "Al", "depth_ang": 0.05, "moved_outwards_ang": 0.1, "moved_sideways_ang": 0.05, "neighbours_ang": "1 Ir at 2.573, 1 Al at 2.617, 1 Al at 2.678, 1 Ir at 2.732, 1 Al at 2.786, 2 Al at 2.845, 1 Ir at 2.959", "bader_charge_e": 1.3}, {"element": "Ir", "depth_ang": 0.31, "moved_outwards_ang": -0.17, "moved_sideways_ang": 0.03, "neighbours_ang": "1 Al at 2.358, 1 Al at 2.500, 2 Al at 2.573, 2 Al at 2.621, 2 Al at 2.732", "bader_charge_e": -4.46}, {"element": "Al", "depth_ang": 2.19, "moved_outwards_ang": 0.09, "moved_sideways_ang": 0.0, "neighbours_ang": "1 Ir at 2.554, 1 Ir at 2.621, 1 Al at 2.639, 1 Ir at 2.742, 1 Al at 2.746, 2 Al at 2.791, 1 Al at 2.831, 2 Al at 2.847, 1 Ir at 2.905", "bader_charge_e": 1.9}, {"element": "Al", "depth_ang": 2.31, "moved_outwards_ang": -0.03, "moved_sideways_ang": 0.05, "neighbours_ang": "1 Ir at 2.358, 1 Ir at 2.470, 1 Ir at 2.482, 2 Al at 2.743, 4 Al at 2.847", "bader_charge_e": 1.97}], "structure": {"cell_ang": [[7.391, 0.0, 0.0], [0.0, 7.737, 0.0], [0.0, 0.0, 27.4]], "atoms_ang": ["Ir 1.200 1.934 6.417", "Ir -1.200 5.803 6.417", "Al 3.681 1.934 6.102", "Al 3.711 5.803 6.102", "Al 1.184 4.494 6.154", "Al -1.184 0.626 6.154", "Al -1.184 3.243 6.154", "Al 1.184 7.112 6.154", "Ir 4.867 1.934 8.444", "Ir 2.524 5.803 8.444", "Al 7.336 1.934 8.412", "Al 7.446 5.803 8.412", "Al 4.923 4.484 8.293", "Al 2.468 0.615 8.293", "Al 2.468 3.254 8.293", "Al 4.923 7.122 8.293", "Ir 8.595 1.934 10.552", "Ir 6.187 5.803 10.552", "Al 11.047 1.934 10.515", "Al 11.127 5.803 10.515", "Al 8.649 4.481 10.493", "Al 6.133 0.613 10.493", "Al 6.133 3.256 10.493", "Al 8.649 7.124 10.493", "Ir 12.319 1.934 12.651", "Ir 9.855 5.803 12.651", "Al 14.783 1.934 12.651", "Al 14.783 5.803 12.651", "Al 12.319 4.486 12.651", "Al 9.855 0.618 12.651", "Al 9.855 3.251 12.651", "Al 12.319 7.119 12.651", "Ir 16.014 1.934 14.785", "Ir 13.551 5.803 14.785", "Al 18.478 1.934 14.785", "Al 18.478 5.803 14.785", "Al 16.014 4.486 14.785", "Al 13.551 0.618 14.785", "Al 13.551 3.251 14.785", "Al 16.014 7.119 14.785", "Ir 19.682 1.934 16.884", "Ir 17.274 5.803 16.884", "Al 22.133 1.934 16.920", "Al 22.214 5.803 16.920", "Al 19.736 4.481 16.943", "Al 17.220 0.613 16.943", "Al 17.220 3.256 16.943", "Al 19.736 7.124 16.943", "Ir 23.345 1.934 18.992", "Ir 21.003 5.803 18.992", "Al 25.815 1.934 19.023", "Al 25.924 5.803 19.023", "Al 23.402 4.484 19.143", "Al 20.946 0.615 19.143", "Al 20.946 3.254 19.143", "Al 23.402 7.122 19.143", "Ir 27.070 1.934 21.019", "Ir 24.669 5.803 21.019", "Al 29.550 1.934 21.334", "Al 29.580 5.803 21.334", "Al 27.053 4.494 21.282", "Al 24.686 0.626 21.282", "Al 24.686 3.243 21.282", "Al 27.053 7.112 21.282"]}}, "run_times": ["r²SCAN relaxation of the crystal, in VASP (8 atoms): 430 s on 32 vCPUs (AMD EPYC).", "a search of cuts and their faces on the learned potential PET-MAD (64 atoms): 1,309 s on 16 vCPUs (AMD EPYC).", "r²SCAN relaxation of a slab, in VASP, 6 runs (64 atoms): 1,746 to 6,132 s each on 32 vCPUs (AMD EPYC, Intel Xeon).", "r²SCAN trial of moments, in VASP (64 atoms): 1,389 s on 32 vCPUs (AMD EPYC).", "r²SCAN relaxation of a slab, from a shake, in VASP (64 atoms): 2,505 s on 32 vCPUs (AMD EPYC).", "r²SCAN single point of a slab, in VASP, 5 runs (64 atoms): 567 to 6,519 s each on 32 vCPUs (AMD EPYC, Intel Xeon).", "r²SCAN single point of the closed cell, in VASP (64 atoms): 1,614 s on 32 vCPUs (AMD EPYC).", "r²SCAN single point of a partly opened cut, in VASP, 11 runs (64 atoms): 1,164 to 3,446 s each on 32 vCPUs (AMD EPYC, Intel Xeon).", "PBEsol relaxation of the crystal, in VASP (8 atoms): 64 s on 32 vCPUs (AMD EPYC).", "PBEsol single point of the closed cell, in VASP (64 atoms): 936 s on 32 vCPUs (AMD EPYC).", "PBEsol single point of a slab, in VASP, 2 runs (64 atoms): 1,329 to 1,418 s each on 32 vCPUs (AMD EPYC, Intel Xeon).", "PBEsol single point of a partly opened cut, in VASP (64 atoms): 912 s on 32 vCPUs (Intel Xeon).", "RPBE relaxation of the crystal, in VASP (8 atoms): 75 s on 32 vCPUs (AMD EPYC).", "RPBE single point of the closed cell, in VASP (64 atoms): 738 s on 32 vCPUs (AMD EPYC).", "RPBE single point of a slab, in VASP, 2 runs (64 atoms): 1,041 to 1,445 s each on 32 vCPUs (AMD EPYC, Intel Xeon).", "RPBE single point of a partly opened cut, in VASP (64 atoms): 898 s on 32 vCPUs (Intel Xeon).", "r²SCAN+rVV10 single point of the closed cell, in VASP (64 atoms): 1,268 s on 32 vCPUs (AMD EPYC).", "r²SCAN+rVV10 single point of a slab, in VASP, 2 runs (64 atoms): 2,633 to 4,753 s each on 32 vCPUs (AMD EPYC).", "r²SCAN+rVV10 single point of a partly opened cut, in VASP (64 atoms): 2,108 s on 32 vCPUs (AMD EPYC).", "r²SCAN phonons and stiffness of the unstrained crystal, in VASP (32 atoms): 3,572 s on 32 vCPUs (AMD EPYC)."]}